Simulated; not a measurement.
{"formula": "Np2O2Te", "space_group": "I4/mmm", "property": "magnetic ground state among collinear orders", "method": {"name": "r²SCAN", "program": "dft", "known_error": "On compounds of Ce, Yb and the actinides in our tests, it told rightly whether a magnet has a net moment or is an antiferromagnet in 29 of 41, and gave moments to 30 of 43 that have no magnetic order."}, "notes": ["The moments are spins alone, and a site's is that within a sphere whose radius is about 0.4 of its atom's shortest bond.", "The values with spin–orbit coupling rest on a further run, with no atom moved and the spins started along c. All the others leave it out. A small change in an actinide's spin doesn't show that the coupling matters little.", "A partly filled 5f shell has several states in r²SCAN, and a calculation can end in one that is up to 0.1 eV per atom above the lowest, with another gap and another ranking of the magnetic orders.", "The moments on neptunium are the spins alone, without the orbital moment, which opposes the spin and is usually as large or larger. The real moments on neptunium, and their order, may be quite different, or they may vanish.", "The fillings of the 5f orbitals in these states weren't compared, so some of the difference between them may not be a coupling of the spins.", "r²SCAN puts the filled 5f levels of neptunium too high and the empty ones too low, so the real gap may be much wider than r²SCAN's, as it was by 1.5 to 2 eV in our tests of three dioxides.", "With spin–orbit coupling a gap in r²SCAN is usually too narrow, so it needn't be nearer the real one than the gap without."], "caution": "Some of these results are doubtful; see the notes after them.", "structure": {"cell": {"a": 4.016, "c": 12.9}, "sites": [["Np", "4e", 0, 0, 0.3444], ["O", "4d", 0, 0.5, 0.25], ["Te", "2a", 0, 0, 0]], "relaxed_in": "r²SCAN", "starting_structure": "a calculated one from the Alexandria database"}, "values": {"magnetic_order": "antiferromagnetic", "kind_of_order_is_decided_in_this_method": true, "net_moment_μB_per_formula_unit": 0.0, "site_moments_μB": {"Np": [3.31, -3.31]}, "with_spin_orbit": {"sizes_of_spin_moments_μB": {"Np": 3.16}}, "without_it_on_the_same_k_points": {"sizes_of_spin_moments_μB": {"Np": 3.31}}, "list_of_orders": [{"order": "the ground state's order (spins opposed in half of the Np–Np pairs at 3.74 Å, none at 3.97 Å, half at 4.02 Å and all at 6.93 Å)", "energy_meV_per_magnetic_atom": -132}, {"order": "spins opposed in all of the Np–Np pairs at 3.74 Å, none at 3.97 Å, none at 4.02 Å and none at 6.93 Å", "energy_meV_per_magnetic_atom": -6.1}, {"order": "parallel spins", "energy_meV_per_magnetic_atom": 0}, {"order": "spins opposed in all of the Np–Np pairs at 3.74 Å, all at 3.97 Å, none at 4.02 Å and all at 6.93 Å", "energy_meV_per_magnetic_atom": 1.9}]}, "ground_state": {"method": "r²SCAN", "program": "dft", "energy_above_hull_meV_per_atom": 0}, "notes_on_the_results": {"notes": ["By their coarse meshes of k-points, the list's energies can be several meV off.", "Spins are opposed in half of the Np–Np pairs at 3.74 Å and in 2/5 at 4.02 Å. The spins form (101) layers 1.2 to 2.6 Å apart, two up and two down. The pairs that Te bridges at over 140° are Np–Te–Np at 6.95 Å (180°), all opposed.", "This is the lowest state found from eight collinear starts. The list's distances and energies, per Np, are from rougher runs with fewer k-points, on the structure relaxed from parallel spins. With the two compared states relaxed and with the full k-points, this state lies 138 meV per Np below parallel spins. The list leaves out further states, from +8.6 up.", "In its magnetic order, a distortion strains the crystal by up to 0.8% and shifts atoms by up to 0.04 Å, which is averaged out in the structure that is given. Before that averaging, Np has 4 O (1 at 2.32, 2 at 2.35 and 1 at 2.37 Å)."]}}